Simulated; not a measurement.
{"formula": "PdP3O9", "space_group": "P-1", "property": "relaxed structure and formation energy", "method": {"name": "r²SCAN", "program": "dft", "known_error": "On oxides and halides in our tests, it missed measured formation enthalpies by 0.07 eV per atom and volumes by 1% on average. Its competing phases and elements may have used any of our builds. Put on one zero, their energies agreed within 0.13 meV per atom in nine of ten, but about one magnetic run in fifty ended in another state."}, "notes": ["A learned potential took the relaxation's first steps, and DFT finished it. No distortion of lower symmetry was looked for, except any that an order of spins or orbitals brings, so the crystal may be unstable against one.", "The hull is built from a list of measured and predicted phases of these elements, in the same method. Most of those were relaxed by a learned potential and then loosely by DFT, which in a few left the potential's cell as it was.", "In our tests the cohesive energies of 22 transition metals missed by 0.4 eV per atom on average, and a compound carries its elements' errors in proportion.", "A label such as Pd1 counts that element's sites, in the structure's order.", "The formation energy is relative to fcc Pd (ferromagnetic in r²SCAN, unlike the real metal; the moments lower that metal by about 10 meV per Pd atom), black P (measured enthalpies usually start from red P or else from white P, which lies higher) and O₂ molecules.", "Our list of phases has no other structure of this formula, so none was compared.", "r²SCAN can choose the wrong magnetic order, or give one to a crystal that really has none."], "caution": "Some of these results are doubtful; see the notes after them.", "values": {"formation_energy_eV_per_atom": -1.888, "energy_above_hull_meV_per_atom": 0, "cohesive_energy_eV_per_atom": 4.95, "band_gap_eV": 1.09, "gap_is_direct": false, "least_direct_gap_eV": 1.15, "density_g_per_cm3": 3.14, "volume_Å3_per_atom": 13.97, "magnetic_order": "ferromagnetic", "kind_of_order_is_decided_in_this_method": false, "net_moment_μB_per_formula_unit": 1.0, "dimensions_of_bonding": 3, "is_polar": false, "nearest_neighbours_Å": {"P–O": 1.48, "Pd–O": 2.0}, "neighbours": {"Pd1 and Pd2": "6 O at 2.00 to 2.24 Å", "P1, P2 and P3": "4 O at 1.48 to 1.61 Å", "O1, O2, O3, O4, O5 and O6": "1 P at 1.48 to 1.51 Å and 1 Pd at 2.00 to 2.24 Å (P–O–Pd 122 to 130°)", "O7, O8 and O9": "2 P at 1.58 to 1.61 Å (133 to 138° apart)"}, "lowest_mixture_of_other_formulas": [{"formula": "PdP2O7", "space_group": "P2_1/c", "share_of_atoms": 0.385, "formation_energy_eV_per_atom": -1.712, "structure_is_by_analogy": true}, {"formula": "PdP2O6", "space_group": "Pmna", "share_of_atoms": 0.346, "formation_energy_eV_per_atom": -1.869, "structure_is_from": "the Materials Project"}, {"formula": "P2O5", "space_group": "Pnma", "share_of_atoms": 0.269, "formation_energy_eV_per_atom": -2.118, "structure_is_from": "the Materials Project"}], "energy_above_that_mixture_meV_per_atom": -12}, "structure": {"cell": {"a": 5.101, "b": 6.981, "c": 10.373, "alpha": 100.08, "beta": 92.05, "gamma": 91.64}, "sites": [["Pd", "1a", 0, 0, 0], ["Pd", "1g", 0, 0.5, 0.5], ["P", "2i", 0.2518, 0.3091, 0.2321], ["P", "2i", 0.4563, 0.0499, 0.8212], ["P", "2i", 0.4811, 0.33, 0.637], ["O", "2i", 0.1022, 0.2686, 0.1024], ["O", "2i", 0.1035, 0.2916, 0.3525], ["O", "2i", 0.1659, 0.0711, 0.842], ["O", "2i", 0.1902, 0.3652, 0.6297], ["O", "2i", 0.3566, 0.865, 0.0696], ["O", "2i", 0.365, 0.6779, 0.4821], ["O", "2i", 0.3872, 0.5176, 0.2419], ["O", "2i", 0.4895, 0.8672, 0.3092], ["O", "2i", 0.4984, 0.1746, 0.2295]], "relaxed_in": "r²SCAN", "before_relaxation": {"source": "a guess, made by putting other elements into another crystal's structure, and relaxing or resizing it with learned potentials", "space_group": "P-1", "cell": {"a": 5.115, "b": 6.995, "c": 10.403, "alpha": 100.25, "beta": 92.13, "gamma": 91.78}, "sites": [["Pd", "1a", 0, 0, 0], ["Pd", "1g", 0, 0.5, 0.5], ["P", "2i", 0.248, 0.3038, 0.235], ["P", "2i", 0.461, 0.0538, 0.8218], ["P", "2i", 0.4796, 0.3337, 0.6371], ["O", "2i", 0.0977, 0.2632, 0.1054], ["O", "2i", 0.1018, 0.2862, 0.3552], ["O", "2i", 0.1729, 0.0759, 0.8457], ["O", "2i", 0.1902, 0.3707, 0.6329], ["O", "2i", 0.3485, 0.8645, 0.0692], ["O", "2i", 0.3713, 0.6766, 0.4831], ["O", "2i", 0.3816, 0.5125, 0.2441], ["O", "2i", 0.4854, 0.8621, 0.3076], ["O", "2i", 0.496, 0.1706, 0.2298]]}}, "notes_on_the_results": {"notes": ["Another state ties with parallel spins, which are shown by convention.", "The lowest orders that were compared lie within 1 meV per magnetic atom of each other, so in this method the crystal would order only below about 10 K, if at all, unless other pairs of spins couple more strongly.", "Through its 6 O, each Pd shares corners with 6 P. Through its 4 O, each P shares corners with 2 Pd and 2 P (P–O–P 133 to 138°).", "The relaxed crystal is itself among the listed phases, one built by analogy with a form of IrP₃O₉.", "The magnetic order is undecided, since the lowest states are too close to rank with confidence.", "The band gap is indirect, from the zone-boundary point k = (0.5, −0.5, 0.5) to Γ. Both edges of the gap belong to the majority spin. The least direct gap within one spin lies at the zone-boundary point k = (0, 0.5, −0.5). Here k is in the reciprocal axes of the conventional cell.", "Without a U, the gap in r²SCAN of a compound with moments on an open d shell can be several times too narrow."]}, "run_times": {"relaxation_and_ground_state": ["The learned potential PET-MAD, first guess at the structure, which DFT may not use (26 atoms): 13 s on 4 vCPUs (AMD EPYC).", "r²SCAN single point, 22 runs (spin-polarised): from 8 s (26 atoms, 32 k-points, light settings) to 57 s (52 atoms, 60 k-points) on 16 vCPUs (AMD EPYC), summing to 6.5 min.", "r²SCAN single point (26 atoms, 30 k-points, light settings): 17 s on 4 vCPUs (AMD EPYC).", "r²SCAN relaxation (26 atoms, 64 k-points, spin-polarised, 8 steps): 52 s on 16 vCPUs (AMD EPYC).", "r²SCAN single point with band energies, 2 runs (26 atoms, 120 k-points, spin-polarised): 41 s (bands at 61 k-points) and 63 s (bands at 108 k-points) on 16 vCPUs (AMD EPYC).", "Together these used 2.5 vCPU-hours."]}}